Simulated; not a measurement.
{"formula": "MgCu3", "space_group": "Pm-3m", "property": "relaxed structure and formation energy", "method": {"name": "r²SCAN", "program": "dft", "known_error": "On alloys and other crystals with few anions or none in our tests, it missed measured formation enthalpies by 0.05 eV per atom and volumes by 1.5% on average. Its competing phases and elements may have used any of our builds. Put on one zero, their energies agreed within 0.13 meV per atom in nine of ten, but about one magnetic run in fifty ended in another state."}, "notes": ["A learned potential took the relaxation's first steps, and DFT finished it. No distortion of lower symmetry was looked for, except any that an order of spins or orbitals brings, so the crystal may be unstable against one.", "The hull is built from a list of measured and predicted phases of these elements, in the same method. Most of those were relaxed by a learned potential and then loosely by DFT, which in a few left the potential's cell as it was.", "In our tests the cohesive energies of 22 transition metals missed by 0.4 eV per atom on average, and a compound carries its elements' errors in proportion.", "The states at the Fermi level are averaged over about 0.1 eV.", "The formation energy is relative to hcp Mg and fcc Cu."], "structure": {"cell": {"a": 3.725}, "sites": [["Mg", "1a", 0, 0, 0], ["Cu", "3c", 0, 0.5, 0.5]], "relaxed_in": "r²SCAN", "before_relaxation": {"source": "a calculated one from the Open Quantum Materials Database", "space_group": "Pm-3m", "cell": {"a": 3.755}, "sites": [["Mg", "1a", 0, 0, 0], ["Cu", "3c", 0, 0.5, 0.5]]}}, "values": {"formation_energy_eV_per_atom": -0.024, "energy_above_hull_meV_per_atom": 71, "cohesive_energy_eV_per_atom": 3.37, "band_gap_eV": 0.0, "states_at_fermi_level_per_eV_per_atom": 0.3, "unenhanced_sommerfeld_coefficient_mJ_per_K2_per_mol_of_atoms": 0.7, "density_g_per_cm3": 6.9, "volume_Å3_per_atom": 12.92, "magnetic_order": "none", "dimensions_of_bonding": 3, "is_polar": false, "nearest_neighbours_Å": {"Mg–Cu": 2.63}, "neighbours": {"Mg": "12 Cu at 2.63 Å [cuboctahedron]", "Cu": "4 Mg at 2.63 Å and 8 Cu at 2.63 Å [cuboctahedron]"}, "shortest_distances_of_other_pairs_Å": {"Mg–Mg": 3.73}, "lowest_mixture_of_other_formulas": [{"formula": "MgCu2", "space_group": "Fd-3m", "share_of_atoms": 0.75, "formation_energy_eV_per_atom": -0.126, "structure_is_from": "the Materials Project"}, {"formula": "Cu", "share_of_atoms": 0.25}], "energy_above_that_mixture_meV_per_atom": 71}, "notes_on_the_results": {"notes": ["Another structure of this formula, one built by analogy with a form of MgAu₃, in space group P6_3/mmc, lies 14 meV per atom below the crystal. That structure has a formation energy of −0.037 eV per atom and 13.0 Å³ per atom, and is listed with 8 atoms in its primitive cell. On its own mesh of k-points, that structure's gap is zero in r²SCAN.", "No lower state came from starting with parallel spins."]}, "run_times": {"relaxation_and_ground_state": ["The learned potential PET-MAD, first guess at the structure, which DFT may not use (4 atoms): 16 s on 4 vCPUs (AMD EPYC).", "r²SCAN single point, 4 runs (4 atoms): from 5 s (686 k-points, spin-polarised, light settings) to 9 s (256 k-points, spin-polarised) on 4 vCPUs (Intel Xeon), summing to 28 s.", "r²SCAN relaxation, 2 runs (4 atoms): 7 s (686 k-points, 5 steps) and 12 s (4,394 k-points, 4 steps) on 4 vCPUs (Intel Xeon).", "r²SCAN single point with band energies (4 atoms, 864 k-points, bands at 146 k-points): 4 s on 4 vCPUs (Intel Xeon).", "Together these used 4.5 vCPU-minutes."]}}